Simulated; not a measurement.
{"formula": "Fe2(C2O4)(HPO4)2·2H2O", "space_group": "P-1", "property": "orbital make-up of the electronic states", "method": {"name": "r²SCAN+U+rVV10 (U = 2.5 eV on Fe), with Löwdin's projections of the states", "program": "our DFT code", "known_error": "In our tests on eleven compounds of Cr to Ni, VASP's U, which acts on other orbitals than our DFT code's, gave the d states 1 to 9 points more of the valence edge, in one made the lowest empty state another band's, and moved the d states' centre up by up to 0.4 eV and the anion's p down by up to 0.6 in the five where those were compared, while another choice of orbitals often changes a share by 10 to 60% of itself."}, "notes": ["Our DFT code projects the states on free atoms' orbitals, made orthogonal by Löwdin's method, and our own script averages over energy, so counts and shares are approximate.", "A shell's centre is the mean energy of the middle 80% of its filled states, over all its element's atoms, and its marks are the means around their 10% and 90% points. Its count includes its share of the bonds, so a formally empty shell has one too.", "Energies are from the valence-band top, and states are counted down to −12 eV. A shell may have gaps between its marks, so its centre is a mean and needn't be a level. Weight in a distant band can pull a mark far out, and the centre too.", "The U lowers the filled states of the shell that it acts on and raises the empty ones, so these figures depend on its size.", "The shares of the highest filled and the lowest empty state are means over any states that are degenerate with them. Those within 0.3 eV can differ, since a flatter band nearby can outweigh that state.", "The rest of the states lies in shells that aren't named, such as most elements' outer s, or in no orbital, as between the atoms. Most metals' empty p shells aren't projected on, so their neighbours' counts and shares take in part of that weight.", "The remaining notes are on the crystal's structure and ground state.", "In our tests on oxides, the gap in r²SCAN with a U missed measured ones by 0.5 eV on average, and was about as often too wide as too narrow.", "r²SCAN+U+rVV10 can choose the wrong magnetic order, or give one to a crystal that really has none."], "caution": "Some of these results are doubtful; see the notes after them.", "values": {"filled_shells": {"Fe 3d": {"electrons_per_atom": 5.6, "centre_eV": -5.51, "lower_mark_eV": -7.5, "upper_mark_eV": -1.6}, "H 1s": {"electrons_per_atom": 0.4, "centre_eV": -7.07, "lower_mark_eV": -9.0, "upper_mark_eV": -3.9}, "C 2p": {"electrons_per_atom": 1.8, "centre_eV": -6.29, "lower_mark_eV": -10.6, "upper_mark_eV": -2.4}, "P 3p": {"electrons_per_atom": 1.1, "centre_eV": -5.18, "lower_mark_eV": -7.7, "upper_mark_eV": -2.5}, "O 2p": {"electrons_per_atom": 5.0, "centre_eV": -3.13, "lower_mark_eV": -7.3, "upper_mark_eV": -0.6}}, "shares_within_0.3_eV_of_the_valence_band_top_percent": {"O 2p": 87, "Fe 3d": 7, "C 2p": 2, "the rest": 3}, "shares_within_0.3_eV_of_the_conduction_band_bottom_percent": {"Fe 3d": 89, "O 2p": 8, "C 2p": 1, "the rest": 1}, "shares_of_the_highest_filled_state_percent": {"O 2p": 85, "Fe 3d": 6, "C 2p": 4, "the rest": 4}, "shares_of_the_lowest_empty_state_percent": {"Fe 3d": 89, "O 2p": 7, "C 2p": 1, "P 3p": 1, "the rest": 1}}, "structure": {"cell": {"a": 4.989, "b": 7.555, "c": 7.571, "alpha": 96.14, "beta": 101.17, "gamma": 107.08}, "sites": [["Fe", "2i", 0.0369, 0.256, 0.2974], ["H", "2i", 0.2521, 0.0823, 0.607], ["H", "2i", 0.253, 0.4009, 0.9787], ["H", "2i", 0.4534, 0.9617, 0.671], ["C", "2i", 0.1251, 0.9735, 0.0533], ["P", "2i", 0.3564, 0.4553, 0.712], ["O", "2i", 0.2039, 0.8529, 0.9715], ["O", "2i", 0.2121, 0.6018, 0.6718], ["O", "2i", 0.2293, 0.0584, 0.2161], ["O", "2i", 0.229, 0.3375, 0.8521], ["O", "2i", 0.2529, 0.9545, 0.6183], ["O", "2i", 0.2973, 0.3077, 0.5418], ["O", "2i", 0.3174, 0.4509, 0.2065]], "relaxed_in": "r²SCAN+U+rVV10 (U = 2.5 eV on Fe)", "starting_structure": "a measured one from the Crystallography Open Database"}, "ground_state": {"method": "r²SCAN+U+rVV10", "program": "our DFT code", "energy_above_hull_meV_per_atom": 31, "magnetic_order": "antiferromagnetic"}, "notes_on_the_results": {"notes": ["What a shell has below the lowest energy that is counted, as in the 2s bands of N, O and F, is left out, so its count can be short. That limit may run through a band here, so the marks and centres of C 2p may depend on it."]}, "run_times": {"this_property": ["Our DFT code, r²SCAN+U+rVV10 single point with density of states (26 atoms, 96 k-points, 768-point k-mesh for the density of states, spin-polarised): 4.7 min on 16 vCPUs (AMD EPYC)."]}}